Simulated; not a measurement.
{"formula": "AgIn3P2Se2", "space_group": "P-4m2", "property": "Seebeck coefficient against doping and temperature", "of": {"carriers": "electrons"}, "method": {"name": "Boltzmann equation at a constant relaxation time, on r²SCAN's bands with spin–orbit coupling and without rVV10", "program": "The DFT code and BoltzTraP2 26.3.1", "known_error": "In our tests on 18 doped crystals with gaps under 1 eV in r²SCAN, it missed 76 measured coefficients by 24 μV/K in the median, and nine in ten by under 100. Our checks add no k-points between the lines that a note describes, so a value can occasionally be off by several times what they show, above all where many bands cross near an edge, as in a supercell."}, "notes": ["The undoped values hang on the gap, and the coefficient above all on the assumption that electrons and holes have the same relaxation time. At 300 K they hold only for a perfect crystal, since a real one's defects can outnumber so few carriers.", "Each mass is that of one parabolic band with as many electrons and the same conductivity or Seebeck coefficient. Those are of the electrons alone, and count the undoped crystal's own among them.", "The values without an axis are for grains of all orientations side by side.", "While one sign of carrier conducts, the coefficient depends on how the relaxation time changes with energy, and not on its length. The second set of values has scattering in proportion to the density of states, which in doped crystals missed measurements by more, nearly always falling short, and sometimes had the wrong sign.", "The highest power factor is sought among the dopings of 10¹⁷ to 10²¹ per cm³ that give the coefficient the carriers' own sign, and leave the Fermi level within 0.5 eV of the gap.", "Doping only moves the Fermi level in the static crystal's bands, which is crude at 10²¹ per cm³. Phonon drag and polarons are left out, and whether the crystal can be so doped or so heated isn't calculated.", "The remaining notes are on the crystal's structure and ground state.", "r²SCAN+rVV10 puts Cu's and Ag's filled d levels too high, so such a compound's gap is typically 0.6 to 1.1 eV too narrow, and can close."], "caution": "Some of these results are doubtful; see the notes after them.", "structure": {"cell": {"a": 4.175, "c": 12.172}, "sites": [["Ag", "1a", 0, 0, 0], ["In", "1d", 0, 0, 0.5], ["In", "2f", 0.5, 0.5, 0.2597], ["P", "2g", 0, 0.5, 0.3795], ["Se", "2g", 0, 0.5, 0.8686]], "relaxed_in": "r²SCAN+rVV10", "starting_structure": "a calculated one, made by putting other elements into a structure from the Materials Project or the Crystallography Open Database and relaxing it with the learned potential PET-OMat"}, "values": {"net_doping_per_cm3": [1e+18, 1e+19, 1e+20, 1e+21], "seebeck_coefficient_microvolt_per_K": {"300 K": [-168, -55, null, null], "600 K": [-253, -107, null, null], "900 K": [-202, -150, null, null]}, "seebeck_coefficient_with_scattering_by_density_of_states_microvolt_per_K": {"300 K": [-115, -18, null, null], "600 K": [-190, -47, null, null], "900 K": [-178, -78, null, null]}, "seebeck_coefficient_by_axis_microvolt_per_K": {"a": {"300 K": [-167, -55, null, null], "600 K": [-251, -106, null, null], "900 K": [-187, -148, null, null]}, "c": {"300 K": [-170, -57, null, null], "600 K": [-258, -110, null, null], "900 K": [-240, -154, null, null]}}, "conductivity_over_relaxation_time_1e18_per_ohm_m_s": {"300 K": [0.34, 2.5, null, null], "600 K": [0.3, 2.4, null, null], "900 K": [0.6, 2.2, null, null]}, "conductivity_over_relaxation_time_by_axis_1e18_per_ohm_m_s": {"a": {"300 K": [0.36, 2.6, null, null], "600 K": [0.32, 2.5, null, null], "900 K": [0.64, 2.3, null, null]}, "c": {"300 K": [0.29, 2.3, null, null], "600 K": [0.26, 2.1, null, null], "900 K": [0.52, 2.0, null, null]}}, "undoped_seebeck_coefficient_microvolt_per_K": {"300 K": -597, "600 K": -288, "900 K": -188}, "undoped_seebeck_coefficient_with_scattering_by_density_of_states_microvolt_per_K": {"300 K": -715, "600 K": -323, "900 K": -198}, "undoped_seebeck_coefficient_by_axis_microvolt_per_K": {"a": {"300 K": -577, "600 K": -266, "900 K": -165}, "c": {"300 K": -649, "600 K": -344, "900 K": -247}}, "undoped_conductivity_over_relaxation_time_1e18_per_ohm_m_s": {"300 K": 0.00027, "600 K": 0.066, "900 K": 0.49}, "undoped_conductivity_over_relaxation_time_by_axis_1e18_per_ohm_m_s": {"a": {"300 K": 0.0003, "600 K": 0.071, "900 K": 0.53}, "c": {"300 K": 0.00023, "600 K": 0.055, "900 K": 0.41}}, "undoped_carriers_of_each_sign_per_cm3": {"300 K": 690000000000000.0, "600 K": 2e+17, "900 K": 1.8e+18}, "fermi_level_above_the_conduction_band_bottom_eV": {"300 K": [0.04, 0.19, null, null], "600 K": [-0.01, 0.17, null, null], "900 K": [-0.01, 0.14, null, null]}, "conductivity_mass_in_electron_masses": {"300 K": [0.083, 0.11, null, null], "600 K": [0.097, 0.12, null, null], "900 K": [0.11, 0.13, null, null]}, "seebeck_mass_in_electron_masses": {"300 K": [0.072, 0.087, null, null], "600 K": [0.079, 0.091, null, null], "900 K": [0.089, 0.097, null, null]}, "highest_power_factor_over_relaxation_time_1e10_W_per_m_K2_s": {"300 K": 0.98, "600 K": 2.8, "900 K": 5.1}, "doping_at_that_power_factor_per_cm3": {"300 K": 2e+18, "600 K": 7e+18, "900 K": 2e+19}, "seebeck_coefficient_at_that_power_factor_microvolt_per_K": {"300 K": -135, "600 K": -129, "900 K": -117}, "gap_of_these_bands_eV": 0.44}, "ground_state": {"method": "r²SCAN+rVV10", "program": "dft", "energy_above_hull_meV_per_atom": 12, "magnetic_order": "none"}, "notes_on_the_results": {"notes": ["The undoped crystal's own electrons and holes change the coefficient by 10 μV/K or more up to 10¹⁸ per cm³ at 900 K, and the second set's often at heavier doping and lower temperature too. Those values hang on the gap, and on giving electrons and holes the same relaxation time. r²SCAN usually makes a gap too narrow. HSE06 gives these bands a gap of 0.92 eV.", "The bands have a gap of 0.44 eV, against a gap of 0.47 eV without spin–orbit coupling.", "The sums count the calculated bands' states within 1.2 eV of the band edges, with BoltzTraP2's limit on the Fermi function's argument (fd._FD_XMAX) set to 60. For the second set, our script finds the mean squared velocity at each energy in bins of 0.005 meV, on up to eight randomly shifted k-meshes.", "BoltzTraP2 interpolated the bands from 353 k-points that symmetry leaves distinct, and misses further points near the edges by about 1 meV. The crystal's lattice planes lie up to 12.2 Å apart, so each k-point near a band edge was put on a line of 12 across the zone, at right angles to those planes. As a check, the sums were repeated with lines of half as many, and with a Fourier series that is smoother from one line to the next, each time with other random shifts. That changes the given tables of Seebeck coefficients and conductivities by 4% or less, with a coefficient's size taken as at least 86 μV/K and at most 500.", "A null Seebeck coefficient at one doping is where the Fermi level would lie over 0.5 eV beyond the gap, which wasn't calculated."]}, "run_times": {"this_property": ["r²SCAN single point, 2 runs (8 atoms): 8 s (50 k-points) and 14 s (243 k-points) on 4 vCPUs (AMD EPYC).", "r²SCAN single point with band energies, 2 runs (8 atoms, 128 k-points): 12 s (bands at 3 k-points) and 20 s (bands at 78 k-points) on 4 vCPUs (AMD EPYC).", "r²SCAN+SOC single point with band energies, 4 runs (8 atoms, 100 k-points): from 18 s (bands at 17 k-points) to 33 s (bands at 90 k-points) on 16 vCPUs (AMD EPYC), summing to 99 s.", "r²SCAN+SOC single point with band energies (8 atoms, 100 k-points, bands at 180 k-points): 2.4 min on 4 vCPUs (Intel Xeon).", "BoltzTraP2, band interpolation and Boltzmann transport, 3 runs (8 atoms, 12 bands): from 26 s (287 irreducible k-points) to 34 s (353 irreducible k-points) on 4 vCPUs (AMD EPYC), summing to 87 s.", "Together these used 45 vCPU-minutes."]}}